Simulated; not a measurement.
{"formula": "Tl2PuI2Br4", "space_group": "Immm", "property": "band gap", "method": {"name": "HSE06, without phonons or spin–orbit coupling", "program": "dft", "known_error": "We have no test on such magnets, and in our tests on four magnetic dioxides of actinides HSE06 missed the measured gap by 0.3 eV on average."}, "notes": ["Whether the gap is direct is judged in the zone of the magnetic cell, which is twice as large as the crystal's primitive cell and folds its bands.", "Spin–orbit coupling, which is left out, splits a partly filled f shell, and may change this gap markedly.", "The remaining notes are on the crystal's structure and ground state.", "A partly filled 5f shell has several states in r²SCAN, and a calculation can end in one that is up to 0.1 eV per atom above the lowest, with another gap and another ranking of the magnetic orders. An order of the 5f electrons can distort a crystal far more here than it really does: in our tests it strained a cubic one by 3.5%.", "r²SCAN puts the filled 5f levels of plutonium too high and the empty ones too low, so the real gap may be much wider than r²SCAN's, as it was by 1.5 to 2 eV in our tests of three dioxides.", "r²SCAN+rVV10 can choose the wrong magnetic order, or give one to a crystal that really has none."], "caution": "The crystal's structure or ground state is in some doubt; see the notes after the results.", "structure": {"cell": {"a": 7.373, "b": 7.645, "c": 11.955}, "sites": [["Tl", "4i", 0, 0, 0.3122], ["Pu", "2b", 0, 0.5, 0.5], ["I", "4j", 0.5, 0, 0.2509], ["Br", "8n", 0.2479, 0.2621, 0]], "relaxed_in": "r²SCAN+rVV10", "starting_structure": "a calculated one from the Alexandria database"}, "values": {"band_gap_eV": 1.55, "gap_type": "indirect", "least_direct_gap_eV": 1.64, "band_gap_with_spin_orbit_eV": null}, "ground_state": {"method": "r²SCAN+rVV10", "program": "dft", "energy_above_hull_meV_per_atom": 71, "band_gap_eV": 0.82, "band_gap_with_spin_orbit_eV": 0.74, "magnetic_order": "antiferromagnetic", "kind_of_order_is_decided_in_this_method": false}, "notes_on_the_results": {"notes": ["HSE06 with spin–orbit coupling isn't set up here for magnets. The change that the coupling makes in r²SCAN+rVV10 would leave a gap of 1.47 eV, but what it does to this partly filled shell there needn't hold in HSE06.", "The remaining notes are on the crystal's structure and ground state.", "The crystal's relaxation began in space group I4/mmm with 9 atoms in the primitive cell, and didn't keep that symmetry.", "The ground state's moments on plutonium are the spins alone, without the orbital moments that spin–orbit coupling brings. The real moments on plutonium, and their order, may be quite different, or they may vanish.", "The magnetic order is undecided, since the lowest states are too close to rank with confidence.", "The gap depends on the order: in r²SCAN+rVV10 and on the same k-points, another state, with a net moment of 4.0 μB per formula unit, has a gap that is 0.11 eV narrower.", "A run with spin–orbit coupling can settle in several states, so it was started both afresh and from the saved density of a run without the coupling. The start from the density gives the values with the coupling, since it ended 22 meV per Pu atom below the fresh start, which had a gap of 0.79 eV. These starts can't rule out a still lower state. Each run that read the density was on the DFT code, and its time includes a repeat of the run that saved it."]}, "run_times": {"this_property": ["HSE06 single point with band energies, 2 runs (18 atoms, 15 k-points, bands at 7 k-points, spin-polarised): 18 to 30 min each on 32 vCPUs (Intel Xeon).", "PBEsol+U single point, 3 runs (18 atoms, 4 k-points, spin-polarised): 40 s to 3.0 min each on 4 vCPUs (Intel Xeon), summing to 4.8 min.", "PBEsol+U search for the lowest filling of the orbitals (18 atoms, 4 k-points, spin-polarised, light settings): 13 min on 4 vCPUs (Intel Xeon).", "Together these used 27 vCPU-hours."]}}